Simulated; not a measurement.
{"formula": "UFeH6", "space_group": "C2/m", "property": "band gap", "method": {"name": "HSE06, without phonons or spin–orbit coupling", "program": "dft", "known_error": "We have no test on such magnets, and in our tests on four magnetic dioxides of actinides HSE06 missed the measured gap by 0.3 eV on average."}, "notes": ["If this gap lies between the filled and the empty d levels of Fe, HSE06 may overstate it, since in pyrite it sets such levels over 1 eV farther apart than GW does (Zhang and Jiang, 2021, Front. Chem. 9, 747972).", "Spin–orbit coupling, which is left out, splits a partly filled f shell, and may change this gap markedly.", "Coordinates of k are in the reciprocal axes of the conventional cell.", "The remaining notes are on the crystal's structure and ground state.", "A partly filled 5f shell has several states in r²SCAN, and a calculation can end in one that is up to 0.1 eV per atom above the lowest, with another gap and another ranking of the magnetic orders. An order of the 5f electrons can distort a crystal far more here than it really does: in our tests it strained a cubic one by 3.5%.", "The ground state's moments on uranium are the spins alone, without the orbital moments that spin–orbit coupling brings. The real moments on uranium, and their order, may be quite different, or they may vanish.", "r²SCAN puts the filled 5f levels of uranium too high and the empty ones too low, so the real gap may be much wider than r²SCAN's.", "r²SCAN can choose the wrong magnetic order, or give one to a crystal that really has none."], "caution": "The crystal's structure or ground state is in some doubt; see the notes after the results.", "values": {"band_gap_eV": 2.39, "gap_type": "direct", "valence_top_at": "zone-boundary point k = (0.5, 0.5, −0.5)", "conduction_bottom_at": "zone-boundary point k = (0.5, 0.5, −0.5)", "least_direct_gap_eV": 2.39, "band_gap_with_spin_orbit_eV": null}, "structure": {"cell": {"a": 7.409, "b": 4.332, "c": 7.601, "beta": 107.22}, "sites": [["U", "4i", 0.2291, 0, 0.749], ["Fe", "2a", 0, 0, 0], ["Fe", "2d", 0, 0.5, 0.5], ["H", "4i", 0.2203, 0, 0.0741], ["H", "4i", 0.3062, 0, 0.3495], ["H", "8j", 0.0174, 0.2604, 0.8664], ["H", "8j", 0.0759, 0.2357, 0.4031]], "relaxed_in": "r²SCAN", "starting_structure": "a calculated one from the Alexandria database"}, "ground_state": {"method": "r²SCAN", "program": "dft", "energy_above_hull_meV_per_atom": 0, "band_gap_eV": 0.38, "band_gap_with_spin_orbit_eV": 0.34, "magnetic_order": "ferromagnetic", "kind_of_order_is_decided_in_this_method": false}, "notes_on_the_results": {"notes": ["Both edges belong to the majority spin.", "HSE06 with spin–orbit coupling isn't set up here for magnets. The change that the coupling makes in r²SCAN would leave a gap of 2.35 eV, but what it does to this partly filled shell there needn't hold in HSE06.", "The remaining notes are on the crystal's structure and ground state.", "The crystal's relaxation began in space group R-3m with 8 atoms in the primitive cell, and didn't keep that symmetry.", "The magnetic order is undecided, since an order that lay near or below parallel spins in rougher runs has no final run on this structure."]}, "run_times": {"this_property": ["HSE06 single point with band energies, 2 runs (16 atoms, 64 k-points, bands at 5 k-points, spin-polarised): 2.2 to 5.3 min each on 16 vCPUs.", "PBEsol+U single point, 2 runs (16 atoms, 24 k-points, spin-polarised): 10 to 93 s each on 4 vCPUs (Intel Xeon).", "PBEsol+U search for the lowest filling of the orbitals (16 atoms, 24 k-points, spin-polarised, light settings): 73 s on 4 vCPUs (Intel Xeon).", "Together these used 2.2 vCPU-hours."]}}